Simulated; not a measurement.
{"series": "ZrO2 with n La on cation sites, n Al on cation sites and n anion vacancies, in a cell of 32 formula units, stress-free", "what_changes": "the number n", "about": "These values are gathered from the members' own records, and the series may have further members that aren't given here. A pair of members is compared in the methods that have both. The methods disagree on it if two put it in opposite orders, each by more than any stated margin, and it's otherwise too close to tell if one is within that margin. Signs are counted likewise. A percentage is null where the mean size is within the margin. Agreement between methods doesn't show that they're right.", "quantities": [{"quantity": "the monoclinic (P2₁/c) phase's energy over the polar phase's, in meV per formula unit", "methods_and_checks": ["DFT, from structures that the learned potential PET-MAD proposed. Each semilocal functional has its own relaxations, and any other method is a single point on those of r²SCAN+rVV10. The nearest checks against measurements follow, for r²SCAN+rVV10. The tetragonal phase's energy over the monoclinic's at 0 K, against the heats of that change in hot HfO2 and ZrO2: 28% too high on 2 values (mark 30%); the change is 98% off. This missed our marks. Whether the dopants with which one lab found a high remanent polarisation (Y, La, Sr, Ba, Nd, Sm and Er) favour polar over monoclinic HfO2, at 6.25%, more than those with a low one (Al, Ga, In, Mg, Co and Ni): 42 of 42 pairs go the right way. This met our marks. The order within either group wasn't tested. Which way HfO2's phases move with more Y, Sr, Ba, Mg or Ce, against experiment: 5 of 6 go the right way. This met our marks. The wrong one is Mg's."], "members": [{"member": "n = 0 (Zr32O64)", "r²SCAN+rVV10": -34.2, "r²SCAN": -50.4, "PBEsol": -52.7, "LDA": -39.5, "HSE06": -62.7, "RPA@r²SCAN": -39.3}, {"member": "n = 1 (Zr30LaAlO63)", "r²SCAN+rVV10": -18.1, "r²SCAN": -35.0, "PBEsol": -36.5, "LDA": -22.3, "HSE06": -49.7}, {"member": "n = 2 (Zr28La2Al2O62)", "note": "The polar phase isn't kept in LDA. Its own record lists a doubt. The cell that is listed as the polar phase is strongly distorted, and lies 28% of the way to the tetragonal phase.", "r²SCAN": -25.1, "PBEsol": -28.5, "HSE06": -32.2}]}, {"quantity": "the tetragonal (P4₂/nmc) phase's energy over the polar phase's, in meV per formula unit", "methods_and_checks": ["DFT, from structures that the learned potential PET-MAD proposed. Each semilocal functional has its own relaxations, and any other method is a single point on those of r²SCAN+rVV10. The nearest checks against measurements follow, for r²SCAN+rVV10. The tetragonal phase's energy over the monoclinic's at 0 K, against the heats of that change in hot HfO2 and ZrO2: 28% too high on 2 values (mark 30%); the change is 98% off. This missed our marks. Whether the dopants with which one lab found a high remanent polarisation (Y, La, Sr, Ba, Nd, Sm and Er) favour polar over monoclinic HfO2, at 6.25%, more than those with a low one (Al, Ga, In, Mg, Co and Ni): 42 of 42 pairs go the right way. This met our marks. The order within either group wasn't tested. Which way HfO2's phases move with more Y, Sr, Ba, Mg or Ce, against experiment: 5 of 6 go the right way. This met our marks. The wrong one is Mg's."], "members": [{"member": "n = 0 (Zr32O64)", "r²SCAN+rVV10": 26.8, "r²SCAN": 30.4, "PBEsol": 26.0, "LDA": 10.1, "HSE06": 31.7, "RPA@r²SCAN": 24.3}, {"member": "n = 1 (Zr30LaAlO63)", "r²SCAN+rVV10": -12.4, "r²SCAN": -11.5, "PBEsol": -12.8, "LDA": -27.1, "HSE06": -13.3}, {"member": "n = 2 (Zr28La2Al2O62)", "note": "The polar phase isn't kept in LDA. Its own record lists a doubt. The cell that is listed as the polar phase is strongly distorted, and lies 28% of the way to the tetragonal phase. The cell that is listed as tetragonal is so only on average. It has distorted with the cell's own period, and only 38% of the Hf and Zr that could have eight bonds keep them. An undistorted tetragonal phase would lie higher.", "r²SCAN": -50.1, "PBEsol": -48.2, "HSE06": -45.7}]}, {"quantity": "the polar phase's gap, in eV", "methods_and_checks": ["DFT, from structures that the learned potential PET-MAD proposed. Each semilocal functional has its own relaxations, and any other method is a single point on those of r²SCAN+rVV10. The gap counts a defect's level. The nearest checks against measurements follow. The HSE06 gap, against a film of Hf0.5Zr0.5O2: 6% too high on 1 value (mark 10%). This met our marks."], "members": [{"member": "n = 0 (Zr32O64)", "r²SCAN+rVV10": 4.4, "r²SCAN": 4.4, "PBEsol": 3.87, "LDA": 3.9, "HSE06": 5.52, "G₀W₀@r²SCAN": 5.76}, {"member": "n = 1 (Zr30LaAlO63)", "r²SCAN+rVV10": 3.9, "r²SCAN": 3.91, "PBEsol": 3.43, "LDA": 3.43, "HSE06": 4.98}, {"member": "n = 2 (Zr28La2Al2O62)", "note": "The polar phase isn't kept in LDA. Its own record lists a doubt. The cell that is listed as the polar phase is strongly distorted, and lies 28% of the way to the tetragonal phase.", "r²SCAN+rVV10": 4.09, "r²SCAN": 4.16, "PBEsol": 3.65, "HSE06": 5.2}], "agreement": {"margin": 0.03, "all methods": {"on_each_member's_sign": {"agree": 3, "disagree": 0}, "on_each_pair's_order": {"agree": 3, "disagree": 0}}, "r²SCAN against r²SCAN+rVV10": {"on_each_member's_sign": {"agree": 3, "disagree": 0}, "on_each_pair's_order": {"agree": 3, "disagree": 0}, "mean_difference": 0.0267, "mean_absolute_difference_as_percent_of_the_mean_size": 0.6, "mean_absolute_difference_in_changes_between_members_as_percent_of_their_mean_size": 14.0}, "PBEsol against r²SCAN+rVV10": {"on_each_member's_sign": {"agree": 3, "disagree": 0}, "on_each_pair's_order": {"agree": 3, "disagree": 0}, "mean_difference": -0.48, "mean_absolute_difference_as_percent_of_the_mean_size": 11.6, "mean_absolute_difference_in_changes_between_members_as_percent_of_their_mean_size": 18.0}, "HSE06 against r²SCAN+rVV10": {"on_each_member's_sign": {"agree": 3, "disagree": 0}, "on_each_pair's_order": {"agree": 3, "disagree": 0}, "mean_difference": 1.1, "mean_absolute_difference_as_percent_of_the_mean_size": 26.7, "mean_absolute_difference_in_changes_between_members_as_percent_of_their_mean_size": 8.0}, "LDA against r²SCAN+rVV10": {"on_each_member's_sign": {"agree": 2, "disagree": 0}, "on_each_pair's_order": {"agree": 1, "disagree": 0}, "mean_difference": -0.485, "mean_absolute_difference_as_percent_of_the_mean_size": 11.7, "mean_absolute_difference_in_changes_between_members_as_percent_of_their_mean_size": 6.0}}}, {"quantity": "the barrier to uniform reversal by the tetragonal structure, in meV per formula unit", "methods_and_checks": ["DFT, from structures that the learned potential PET-MAD proposed. Each semilocal functional has its own relaxations, and any other method is a single point on those of r²SCAN+rVV10. A barrier is its top over the starting state, so it leaves out the larger climb from any lower structure on the way. Barriers have no measured values. The nearest checks against measurements follow, for r²SCAN+rVV10. The steepest slope of a uniform reversal's energy against its polarisation, on the route where it's least, against the coercive fields along c of (111) HfO2 films with Ce, Y or Zr: 7.7 times as large on 5 values (mark 50%). This missed our marks. Films switch by nuclei and moving walls."], "members": [{"member": "n = 0 (Zr32O64)", "r²SCAN+rVV10": 42.2, "r²SCAN": 40.8, "PBEsol": 41.5, "LDA": 39.0, "HSE06": 41.1, "RPA@r²SCAN": 45.6}, {"member": "n = 1 (Zr30LaAlO63)", "r²SCAN+rVV10": 27.2, "r²SCAN": 22.8, "PBEsol": 24.0, "LDA": 25.3, "HSE06": 19.3}, {"member": "n = 2 (Zr28La2Al2O62)", "note": "No value, as the reversed state relaxed to a structure nearer to the tetragonal phase."}], "agreement": {"margin": 2.0, "all methods": {"on_each_member's_sign": {"agree": 2, "disagree": 0}, "on_each_pair's_order": {"agree": 1, "disagree": 0}}, "r²SCAN against r²SCAN+rVV10": {"on_each_member's_sign": {"agree": 2, "disagree": 0}, "on_each_pair's_order": {"agree": 1, "disagree": 0}, "mean_difference": -2.9, "mean_absolute_difference_as_percent_of_the_mean_size": 8.4, "mean_absolute_difference_in_changes_between_members_as_percent_of_their_mean_size": 20.0}, "PBEsol against r²SCAN+rVV10": {"on_each_member's_sign": {"agree": 2, "disagree": 0}, "on_each_pair's_order": {"agree": 1, "disagree": 0}, "mean_difference": -1.95, "mean_absolute_difference_as_percent_of_the_mean_size": 5.6, "mean_absolute_difference_in_changes_between_members_as_percent_of_their_mean_size": 16.7}, "LDA against r²SCAN+rVV10": {"on_each_member's_sign": {"agree": 2, "disagree": 0}, "on_each_pair's_order": {"agree": 1, "disagree": 0}, "mean_difference": -2.55, "mean_absolute_difference_as_percent_of_the_mean_size": 7.3, "mean_absolute_difference_in_changes_between_members_as_percent_of_their_mean_size": 8.7}, "HSE06 against r²SCAN+rVV10": {"on_each_member's_sign": {"agree": 2, "disagree": 0}, "on_each_pair's_order": {"agree": 1, "disagree": 0}, "mean_difference": -4.5, "mean_absolute_difference_as_percent_of_the_mean_size": 13.0, "mean_absolute_difference_in_changes_between_members_as_percent_of_their_mean_size": 45.3}}}, {"quantity": "the barrier to uniform reversal across the cation planes, in meV per formula unit", "methods_and_checks": ["DFT, from structures that the learned potential PET-MAD proposed. Each semilocal functional has its own relaxations, and any other method is a single point on those of r²SCAN+rVV10. A barrier is its top over the starting state, so it leaves out the larger climb from any lower structure on the way. Barriers have no measured values. The nearest checks against measurements follow, for r²SCAN+rVV10. The steepest slope of a uniform reversal's energy against its polarisation, on the route where it's least, against the coercive fields along c of (111) HfO2 films with Ce, Y or Zr: 7.7 times as large on 5 values (mark 50%). This missed our marks. Films switch by nuclei and moving walls."], "members": [{"member": "n = 0 (Zr32O64)", "r²SCAN+rVV10": 129.1, "r²SCAN": 142.4, "PBEsol": 134.8, "LDA": 130.7, "HSE06": 163.8, "RPA@r²SCAN": 144.0}, {"member": "n = 1 (Zr30LaAlO63)", "r²SCAN+rVV10": 121.7, "r²SCAN": 132.2, "PBEsol": 124.0, "LDA": 121.3, "HSE06": 149.3}, {"member": "n = 2 (Zr28La2Al2O62)", "note": "No value, as the reversed state relaxed to a structure nearer to the tetragonal phase."}], "agreement": {"margin": 2.0, "all methods": {"on_each_member's_sign": {"agree": 2, "disagree": 0}, "on_each_pair's_order": {"agree": 1, "disagree": 0}}, "r²SCAN against r²SCAN+rVV10": {"on_each_member's_sign": {"agree": 2, "disagree": 0}, "on_each_pair's_order": {"agree": 1, "disagree": 0}, "mean_difference": 11.9, "mean_absolute_difference_as_percent_of_the_mean_size": 9.5, "mean_absolute_difference_in_changes_between_members_as_percent_of_their_mean_size": 37.8}, "PBEsol against r²SCAN+rVV10": {"on_each_member's_sign": {"agree": 2, "disagree": 0}, "on_each_pair's_order": {"agree": 1, "disagree": 0}, "mean_difference": 4.0, "mean_absolute_difference_as_percent_of_the_mean_size": 3.2, "mean_absolute_difference_in_changes_between_members_as_percent_of_their_mean_size": 45.9}, "LDA against r²SCAN+rVV10": {"on_each_member's_sign": {"agree": 2, "disagree": 0}, "on_each_pair's_order": {"agree": 1, "disagree": 0}, "mean_difference": 0.6, "mean_absolute_difference_as_percent_of_the_mean_size": 0.8, "mean_absolute_difference_in_changes_between_members_as_percent_of_their_mean_size": 27.0}, "HSE06 against r²SCAN+rVV10": {"on_each_member's_sign": {"agree": 2, "disagree": 0}, "on_each_pair's_order": {"agree": 1, "disagree": 0}, "mean_difference": 31.2, "mean_absolute_difference_as_percent_of_the_mean_size": 24.8, "mean_absolute_difference_in_changes_between_members_as_percent_of_their_mean_size": 95.9}}}, {"quantity": "the barrier on the lowest free path found, in meV per formula unit", "methods_and_checks": ["DFT, from structures that the learned potential PET-MAD proposed. Each semilocal functional has its own relaxations, and any other method is a single point on those of r²SCAN+rVV10. A barrier is its top over the starting state, so it leaves out the larger climb from any lower structure on the way. On a free path the rows of atoms needn't reverse in step, so its barrier depends on the cell's size. The main method is r²SCAN+rVV10. The other methods have only the saddle that is highest in the main one. Barriers have no measured values. The nearest checks against measurements follow, for r²SCAN+rVV10. The steepest slope of a uniform reversal's energy against its polarisation, on the route where it's least, against the coercive fields along c of (111) HfO2 films with Ce, Y or Zr: 7.7 times as large on 5 values (mark 50%). This missed our marks. Films switch by nuclei and moving walls."], "members": [{"member": "n = 0 (Zr32O64)", "note": "Its rows are in step at its top.", "r²SCAN+rVV10": 42.2, "r²SCAN": 40.8, "PBEsol": 41.6, "LDA": 38.3, "HSE06": 40.9}, {"member": "n = 1 (Zr30LaAlO63)", "note": "Its own record lists a doubt. On the free path HSE06 has only a point at the r²SCAN+rVV10 top, and is much lower there. Its own top may lie elsewhere on that path and be higher.", "r²SCAN+rVV10": 22.5, "r²SCAN": 18.2, "PBEsol": 20.6, "LDA": 23.3, "HSE06": 15.1}, {"member": "n = 2 (Zr28La2Al2O62)", "note": "No value, for a reason that its own record gives."}], "agreement": {"margin": 2.0, "all methods": {"on_each_member's_sign": {"agree": 2, "disagree": 0}, "on_each_pair's_order": {"agree": 1, "disagree": 0}}, "r²SCAN against r²SCAN+rVV10": {"on_each_member's_sign": {"agree": 2, "disagree": 0}, "on_each_pair's_order": {"agree": 1, "disagree": 0}, "mean_difference": -2.85, "mean_absolute_difference_as_percent_of_the_mean_size": 8.8, "mean_absolute_difference_in_changes_between_members_as_percent_of_their_mean_size": 14.7}, "PBEsol against r²SCAN+rVV10": {"on_each_member's_sign": {"agree": 2, "disagree": 0}, "on_each_pair's_order": {"agree": 1, "disagree": 0}, "mean_difference": -1.25, "mean_absolute_difference_as_percent_of_the_mean_size": 3.9, "mean_absolute_difference_in_changes_between_members_as_percent_of_their_mean_size": 6.6}, "LDA against r²SCAN+rVV10": {"on_each_member's_sign": {"agree": 2, "disagree": 0}, "on_each_pair's_order": {"agree": 1, "disagree": 0}, "mean_difference": -1.55, "mean_absolute_difference_as_percent_of_the_mean_size": 7.3, "mean_absolute_difference_in_changes_between_members_as_percent_of_their_mean_size": 23.9}, "HSE06 against r²SCAN+rVV10": {"on_each_member's_sign": {"agree": 2, "disagree": 0}, "on_each_pair's_order": {"agree": 1, "disagree": 0}, "mean_difference": -4.35, "mean_absolute_difference_as_percent_of_the_mean_size": 13.4, "mean_absolute_difference_in_changes_between_members_as_percent_of_their_mean_size": 31.0}}}, {"quantity": "the polarisation that reverses by the tetragonal structure, in μC/cm²", "methods_and_checks": ["DFT, from structures that the learned potential PET-MAD proposed. Each semilocal functional has its own relaxations, and any other method is a single point on those of r²SCAN+rVV10. The nearest checks against measurements follow, for r²SCAN+rVV10. The polarisation by the tetragonal route, against spontaneous ones inferred from Y-doped HfO2 films: 12% off on 3 values (mark 20%). This met our marks. That polarisation, against √3 times the remanent one of (111) HfO2 films with Ce, Y or Zr: 2.1 times as large on 5 values (mark 20%); the changes are 46% off; 2 of 2 go the right way. This missed our marks. A remanent value counts only the part of a film that is polar and switches."], "members": [{"member": "n = 0 (Zr32O64)", "r²SCAN+rVV10": 53.7, "r²SCAN": 51.7, "PBEsol": 54.5, "LDA": 56.4}, {"member": "n = 1 (Zr30LaAlO63)", "r²SCAN+rVV10": 47.5, "r²SCAN": 45.1, "PBEsol": 47.9, "LDA": 50.0}, {"member": "n = 2 (Zr28La2Al2O62)", "note": "No value, as the reversed state relaxed to a structure nearer to the tetragonal phase."}], "agreement": {"margin": 0.3, "all methods": {"on_each_member's_sign": {"agree": 2, "disagree": 0}, "on_each_pair's_order": {"agree": 1, "disagree": 0}}, "r²SCAN against r²SCAN+rVV10": {"on_each_member's_sign": {"agree": 2, "disagree": 0}, "on_each_pair's_order": {"agree": 1, "disagree": 0}, "mean_difference": -2.2, "mean_absolute_difference_as_percent_of_the_mean_size": 4.3, "mean_absolute_difference_in_changes_between_members_as_percent_of_their_mean_size": 6.5}, "PBEsol against r²SCAN+rVV10": {"on_each_member's_sign": {"agree": 2, "disagree": 0}, "on_each_pair's_order": {"agree": 1, "disagree": 0}, "mean_difference": 0.6, "mean_absolute_difference_as_percent_of_the_mean_size": 1.2, "mean_absolute_difference_in_changes_between_members_as_percent_of_their_mean_size": 6.5}, "LDA against r²SCAN+rVV10": {"on_each_member's_sign": {"agree": 2, "disagree": 0}, "on_each_pair's_order": {"agree": 1, "disagree": 0}, "mean_difference": 2.6, "mean_absolute_difference_as_percent_of_the_mean_size": 5.1, "mean_absolute_difference_in_changes_between_members_as_percent_of_their_mean_size": 3.2}}}, {"quantity": "the polarisation that reverses across the cation planes, in μC/cm²", "methods_and_checks": ["DFT, from structures that the learned potential PET-MAD proposed. Each semilocal functional has its own relaxations, and any other method is a single point on those of r²SCAN+rVV10. The nearest checks against measurements follow, for r²SCAN+rVV10. The polarisation by the tetragonal route, against spontaneous ones inferred from Y-doped HfO2 films: 12% off on 3 values (mark 20%). This met our marks. That polarisation, against √3 times the remanent one of (111) HfO2 films with Ce, Y or Zr: 2.1 times as large on 5 values (mark 20%); the changes are 46% off; 2 of 2 go the right way. This missed our marks. A remanent value counts only the part of a film that is polar and switches."], "members": [{"member": "n = 0 (Zr32O64)", "r²SCAN+rVV10": 66.5, "r²SCAN": 67.8, "PBEsol": 66.2, "LDA": 66.1}, {"member": "n = 1 (Zr30LaAlO63)", "r²SCAN+rVV10": 66.6, "r²SCAN": 68.1, "PBEsol": 66.9, "LDA": 67.0}, {"member": "n = 2 (Zr28La2Al2O62)", "note": "No value, as the reversed state relaxed to a structure nearer to the tetragonal phase."}], "agreement": {"margin": 0.3, "all methods": {"on_each_member's_sign": {"agree": 2, "disagree": 0}, "on_each_pair's_order": {"agree": 0, "disagree": 0, "too_close_to_tell": 1}}, "r²SCAN against r²SCAN+rVV10": {"on_each_member's_sign": {"agree": 2, "disagree": 0}, "on_each_pair's_order": {"agree": 0, "disagree": 0, "too_close_to_tell": 1}, "mean_difference": 1.4, "mean_absolute_difference_as_percent_of_the_mean_size": 2.1, "mean_absolute_difference_in_changes_between_members_as_percent_of_their_mean_size": null}, "PBEsol against r²SCAN+rVV10": {"on_each_member's_sign": {"agree": 2, "disagree": 0}, "on_each_pair's_order": {"agree": 0, "disagree": 0, "too_close_to_tell": 1}, "mean_difference": 0.0, "mean_absolute_difference_as_percent_of_the_mean_size": 0.5, "mean_absolute_difference_in_changes_between_members_as_percent_of_their_mean_size": null}, "LDA against r²SCAN+rVV10": {"on_each_member's_sign": {"agree": 2, "disagree": 0}, "on_each_pair's_order": {"agree": 0, "disagree": 0, "too_close_to_tell": 1}, "mean_difference": 0.0, "mean_absolute_difference_as_percent_of_the_mean_size": 0.6, "mean_absolute_difference_in_changes_between_members_as_percent_of_their_mean_size": null}}}]}